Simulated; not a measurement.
{"formula": "Ba3PuSe7", "space_group": "Imm2", "property": "electric field gradients and quadrupole couplings", "method": {"name": "r²SCAN+rVV10", "program": "dft", "known_error": "In our tests on 74 crystals, none a known magnet or with a U, 83 quadrupole couplings lay typically 10% from the measured ones, but small ones can be far off, and in four salts with nearly degenerate d orbitals Fe's Mössbauer splittings were mostly 1.6 to 3 times too large."}, "notes": ["The gradients are for atoms at rest. Vzz is the tensor's principal value of largest size. A coupling is the size of eQVzz/h, for the isotope's tabulated quadrupole moment Q (Stone, IAEA, INDC(NDS)-0833, 2021). A site's number counts its element's sites in the structure's order.", "Spin–orbit coupling is left out, which can move the gradients at and beside Pu. In our tests it moved some heavy elements' by next to nothing, and Bi's in Bi₂Se₃ by over half.", "The gradients are those of the magnetic state, whose order, uneven filling of the orbitals or slight distortion can give a site a gradient or an asymmetry that the structure's symmetry forbids. Where it makes a site's atoms differ, the largest is given. An NQR line leaves out the hyperfine field of that order, which would split it.", "The remaining notes are on the crystal's structure and ground state.", "A partly filled 5f shell has several states in r²SCAN, and a calculation can end in one that is up to 0.1 eV per atom above the lowest, with another gap and another ranking of the magnetic orders.", "r²SCAN puts the filled 5f levels of plutonium too high and the empty ones too low, so the real gap may be much wider than r²SCAN's.", "r²SCAN+rVV10 can choose the wrong magnetic order, or give one to a crystal that really has none."], "caution": "The crystal's structure or ground state is in some doubt; see the notes after the results.", "structure": {"cell": {"a": 5.758, "b": 12.382, "c": 9.454}, "sites": [["Ba", "2a", 0, 0, 0], ["Ba", "4d", 0, 0.2592, 0.29], ["Pu", "2b", 0, 0.5, 0.9099], ["Se", "2a", 0, 0, 0.3566], ["Se", "4c", 0.294, 0, 0.6956], ["Se", "4d", 0, 0.2687, 0.9455], ["Se", "4d", 0, 0.4041, 0.618]], "relaxed_in": "r²SCAN+rVV10", "starting_structure": "a guess, made by putting other elements into another crystal's structure, and relaxing or resizing it with learned potentials"}, "values": {"sites": {"Ba1": {"Vzz_1e21_V_per_m2": 2.18, "asymmetry": 0.49, "Vzz_axis": "towards a neighbouring Se", "isotope": "137Ba", "quadrupole_coupling_size_MHz": 12.5, "highest_NQR_line_MHz": 6.48}, "Ba2": {"Vzz_1e21_V_per_m2": 6.44, "asymmetry": 0.39, "Vzz_axis": "towards a neighbouring Se", "isotope": "137Ba", "quadrupole_coupling_size_MHz": 36.8, "highest_NQR_line_MHz": 18.8}, "Pu": {"Vzz_1e21_V_per_m2": null}, "Se1": {"Vzz_1e21_V_per_m2": -7.02, "asymmetry": 0.19}, "Se2": {"Vzz_1e21_V_per_m2": 56.6, "asymmetry": 0.26}, "Se3": {"Vzz_1e21_V_per_m2": -5.29, "asymmetry": 0.74}, "Se4": {"Vzz_1e21_V_per_m2": 54.5, "asymmetry": 0.17}}}, "ground_state": {"method": "r²SCAN+rVV10", "program": "dft", "energy_above_hull_meV_per_atom": 7, "magnetic_order": "ferromagnetic", "kind_of_order_is_decided_in_this_method": false}, "notes_on_the_results": {"notes": ["In 10²¹ V/m², Vzz comes out as −9.47 (asymmetry 0.79) at Pu. That isn't given as a value, since the f shell may be partly filled, and this calculation can't be relied on for which of its orbitals are filled.", "The remaining notes are on the crystal's structure and ground state.", "The ground state's moments on plutonium are the spins alone, without the orbital moments that spin–orbit coupling brings. The real moments on plutonium, and their order, may be quite different, or they may vanish.", "The magnetic order is undecided, since an order that lay near or below parallel spins in rougher runs has no final run on this structure.", "A distortion to a lower symmetry strains the crystal by up to 0.5% and shifts atoms by up to 0.06 Å, which is averaged out in the structure that is given."]}, "run_times": {"this_property": ["r²SCAN+rVV10 single point with electric field gradients (22 atoms, 72 k-points, spin-polarised): 9.0 min on 16 vCPUs (Intel Xeon)."]}}